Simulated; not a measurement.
{"formula": "AlO(OH)", "space_group": "Pnma", "property": "relaxed structure and ground state", "method": {"name": "optB86b-vdW", "program": "VASP 6.6.1", "in_general": "The crystal is relaxed with density functional theory in VASP, a plane-wave PAW code, using optB86b-vdW, a nonlocal van der Waals functional, with spin. DFT starts from a learned potential's guess (PET-MAD or PET-OMat) where that lies near the starting structure, and from the starting structure too where the guess goes far. A few collinear magnetic orders are tried wherever a moment survives, and the relaxation keeps the starting symmetry unless such an order lowers it. All this is at 0 K, for perfectly ordered crystals, without zero-point energy, spin–orbit coupling or a Hubbard U. VASP gives the energies, forces and stresses, and our own optimiser moves the atoms and the cell, with the stress corrected for the finite cutoff."}, "values": {"volume_Å3_per_atom": 7.44, "density_g_per_cm3": 3.35, "formation_energy_eV_per_atom": -2.446, "band_gap_eV": 5.81, "least_direct_gap_eV": 5.81, "magnetic_order": "none"}, "structure": {"cell": {"a": 9.464, "b": 2.858, "c": 4.401}, "sites": [["Al", "4c", 0.1433, 0.25, 0.0484], ["O", "4c", 0.3027, 0.25, 0.7953], ["O", "4c", 0.4454, 0.25, 0.3029], ["H", "4c", 0.4088, 0.25, 0.0858]], "relaxed_in": "optB86b-vdW", "starting_structure": "a measured one from the Crystallography Open Database", "before_relaxation": {"space_group": "Pnma", "cell": {"a": 9.425, "b": 2.845, "c": 4.401}, "sites": [["Al", "4c", 0.1446, 0.25, 0.0448], ["O", "4c", 0.3012, 0.25, 0.7877], ["O", "4c", 0.4465, 0.25, 0.303], ["H", "4c", 0.4124, 0.25, 0.0905]]}}, "measured": ["Measured at an unlisted temperature: a = 9.425 Å, b = 2.845 Å and c = 4.401 Å (Hill, Physics and Chemistry of Minerals, 1979; COD 9005758). The relaxed volume is 0.9% larger. In the measured cell, the relaxed fractional coordinates put every atom within 0.04 Å of its measured place."], "notes_on_the_results": {"notes": ["Relaxed AlO(OH): space group Pnma, 16 atoms in the primitive cell, 7.44 Å³ per atom, 3.35 g/cm³", "Neighbours: Al has 6 O (2 at 1.87, 1 at 1.88 and 3 at 1.98 Å) [AlO₆ octahedron, angles 77 to 100°]. O1 has 1 H at 1.63 Å on another atom and 3 Al (2 at 1.87 and 1 at 1.88 Å). O2 has 1 H at 1.02 Å and 3 Al at 1.98 Å. H has 1 O at 1.02 Å, and faces 1 O at 1.63 Å (O–H···O 162°). The shortest Al–Al distance is 2.86 Å.", "Formation energy: −2.446 eV per atom, from fcc Al (space group Fm-3m), O₂ molecules and H₂ molecules.", "Magnetism: no moments survive from a start with parallel spins.", "Band gap (optB86b-vdW): 5.81 eV, direct, at Γ."]}, "run_times": {"this_calculation": ["VASP, optB86b-vdW single point, 2 runs (16 atoms): 48 s (40 k-points, spin-polarised, light settings) and 51 s (160 k-points) on 32 vCPUs.", "The learned potential PET-OMat, finite-difference Hessian to precondition DFT's relaxation (16 atoms): 10 s on 4 vCPUs (AMD EPYC).", "VASP, optB86b-vdW relaxation (16 atoms, 40 k-points, 4 steps): 1.8 min on 32 vCPUs (AMD EPYC).", "VASP, optB86b-vdW single point with band energies (16 atoms, 80 k-points, bands at 122 k-points): 58 s on 32 vCPUs (AMD EPYC).", "Together these used 2.4 vCPU-hours."]}}